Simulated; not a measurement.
{"title": "Selective deposition: binding and first reactions of benzaldehyde on bare Mo(110)", "notation": "A star marks what is bound to the surface.", "series": [{"series": "Selective deposition: benzaldehyde on each surface", "what_changes": "the surface"}, {"series": "Selective deposition: each inhibitor on bare Mo(110)", "what_changes": "the inhibitor"}], "method": {"slab": "The slab was cut from the bulk crystal, with 4 atomic layers. The lowest 2 are held at the bulk's places. For this record DFT relaxed all but the 32 held atoms of the slab's 64 (Mo₆₄), in a periodic cell of 10.89 by 10.89 Å at 109° (1.12 nm²) that is 27.5 Å high.", "dft": "Plane-wave PAW DFT, with a cutoff of 540 eV (around which the plane waves fade out), a 3×3 mesh of k-points centred on Γ, Gaussian smearing of 0.2 eV and a dipole correction. Each gas is one molecule in a box, at the same cutoff. Structures were converged on r²SCAN+rVV10's own forces, to 0.03 eV/Å unless a doubt says otherwise, by our optimiser, in which a learned potential only chooses the next point. Each energy is then a single point with a search for lower electronic states, magnetic ones included. The values in optB88-vdW, rev-vdW-DF2 and RPBE are such single points on r²SCAN+rVV10's structures, and not those methods' own minima or saddles. RPBE has no dispersion term, so can put a state that dispersion binds, as it does a large adsorbed molecule, far too high.", "search_for_poses": "Poses of the whole molecule were proposed by the learned potential PET-MAD-S 1.6.0 and another learned potential, from 240 starts and by brief heating. DFT relaxed 6 of the lowest. The bound state is the lowest that stayed whole, of those and of the reactions' own starts, and a lower one may exist.", "search_for_reactions": "The sorts of reaction were chosen by rule, from the molecule's groups and the face's sites. Each was searched with the potential PET-MAD (PET-MAD-S 1.6, learned from r²SCAN without spin), with D3(BJ) added, from many docked starts at a few sites of each kind and from the lowest poses, by climbing from half-made bonds and by driving them. DFT followed the likeliest paths of the likeliest sorts, going by their tops and by how firmly their products are held. A product is its own path's, and a lower one may lie at another site. A saddle has a negative curvature in DFT, and was followed down on both sides. No barrier was searched for between the gas, the bound state and a path's own start. A lower path, or another reaction altogether, may exist.", "warnings": "The optimiser's points go through the program's interface for dynamics, which can warn of a trajectory's energy whenever the search jumps to an unrelated structure. A real change of electronic state at a given structure shows against its single point, and is then listed as a doubt.", "states": "All of these are r²SCAN+rVV10's, unless a key names another method. An atom's number is its place in the cell, and a bonded neighbour is any atom within about 1.3 times the sum of the covalent radii, which at a saddle can be a mere contact. Energies count from the surface before the step, with any arriving gas far away. An imaginary wavenumber is from DFT's curvature along a direction that the optimiser's model gave, so its size is a lower limit. Where a molecule has no bound empty level, its LUMO is a state of its box. A d band's centre is taken from 10 eV below the Fermi level to 5 eV above. The dipole is the whole cell's, and is positive where its positive end is on top. Lists of vibrations hold the other atoms still, and so can give a smaller imaginary one. Positions are those of the molecule and the atoms that hold it, with the vacuum along +z."}, "known_errors": ["This method's transition states missed our check against measurements: r²SCAN+rVV10 put 18 of 19, mostly of small molecules on silicon and metals, lower against the gas than experiments do, and was off by 0.38 eV on average (76% of their mean size, or 3.7 decades in a rate at 250 °C), and rev-vdW-DF2 by 0.30 eV (59%). A second check judged r²SCAN+rVV10's mean errors by pass marks that we fixed beforehand. Its measurements are mostly of small molecules, and its desorptions mostly of weakly bound ones, near 200 K. The 55 free-energy barriers to desorption from metals were 22% off, mostly too high, which passes, but is no better than guessing one value for all (rev-vdW-DF2 was 30% off, mostly too low, and misses). Without Au and Ag r²SCAN+rVV10's error is 32%, which would miss. The 31 on bare oxides and graphite were 18% off, which passes (rev-vdW-DF2 was 29% off, and misses). The 20 prefactors of desorption were 1.5 decades off, mostly too high, which only just passes, but is no better than guessing one value for all. The 16 free-energy barriers to a first reaction on metals were 26% off, mostly too low, which misses (rev-vdW-DF2 was 26% off, mostly too low, and misses). The 14 free-energy barriers to a layer's decomposition on metals were 51% off, mostly too high, which misses, and is no better than guessing one value for all (rev-vdW-DF2 was 50% off, and misses). The worst was four times too high, in a perfect layer that left its fragments no free site, and 3 more layers gave no value. The 10 chances that a precursor reacts at a collision were 4.2 decades off, too high in 8, which misses, and is no better than guessing one value for all (rev-vdW-DF2 was 4.0 decades off, too high in 8, and misses). About half of those references are our estimates from the dose that saturates a face, whereas the calculation is for its best site. The 12 chances that H₂ or CH₄ reacts at a collision with a metal were 1.6 decades off, too high in 12, which passes (rev-vdW-DF2 was 1.0 decades off, too high in 10, and passes). The 43 full layers' densities were 27% off, which misses. On metals the outcome was right for 42 of 43 molecules that react on heating, and 18 of 27 that leave whole, which misses. Another 5 of its slowest cases hadn't ended. No rate was checked for a precursor of Mo, Ru or Hf, on a native oxide, or for any precursor on a layer.", "In r²SCAN+rVV10, 39 bound states moved by 0.02 eV on average (1% of the binding), and by 0.2 eV at most. The tops of 34 fastest reactions moved by 0.11 eV (11% of the barrier): four were lower by 0.1 to 0.5 eV, and three were higher, the worst by 0.8 and 1.2 eV. Once a slower reaction's top fell by 0.5 eV, which made it the fastest. Both searches share their potentials and their rules for sites, so they can miss the same path.", "Outside the rates, energies are electronic ones, extrapolated to no smearing, with no zero-point, thermal or entropy terms and no spin–orbit coupling. They hold for this slab and coverage, and the slab's size wasn't varied for this case.", "The face is one ideal slab, without steps, defects or impurities other than any that its description names, and it carries one such molecule in each cell.", "These are calculated steps on ideal slabs, and no forecast of whether or where a film grows, even where the methods agree. A rule that we built on such steps called 22 of 50 published cases of selective deposition rightly (44%), where always saying “no selectivity” gets 25."], "binding": {"value": {"quantity": "adsorption energy, which is negative where it binds. With its sign turned it's the barrier to desorption, if none lies in the way of adsorption", "eV": {"r²SCAN+rVV10": -4.69, "optB88-vdW": -3.94, "rev-vdW-DF2": -4.22, "RPBE": -2.13}, "agreement": "The slab's 3 methods with dispersion agree on the sign, and span 0.75 eV, or 16% of r²SCAN+rVV10's value. RPBE, without dispersion, has the same sign as r²SCAN+rVV10."}, "relaxed_poses_above_the_lowest_in_r²SCAN+rVV10_eV": "0.00, 0.06, 0.10, 0.17, 0.20, 0.24. These are the relaxations' own energies, before any search for a lower magnetic state.", "held_by": "1 bond between its O and the face's Mo and 12 bonds between its C and the face's Mo", "shortest_distances_Å": {"its O to the face's Mo": 1.98, "its C to the face's Mo": 2.17}, "its_most_stretched_bond": "O–C, by 12%", "states": {"the surface alone": {"bonded_neighbours_Å": {"Mo57": "10 Mo at 2.65 to 3.14", "Mo61": "10 Mo at 2.65 to 3.15"}, "bader_charges_e": {"Mo57": -0.07, "Mo61": -0.07}, "work_function_eV": 4.74, "d_band_centres_from_the_fermi_level_eV": {"Mo57": -0.34, "Mo61": -0.34}, "dipole_e_Å": 0.08}, "the free molecule": {"bonded_neighbours_Å": {"O65": "C66 1.21", "C67": "C72 1.39, C68 1.40, C66 1.47"}, "bader_charges_e": {"O65": -1.16, "C67": -0.03}, "homo_lumo_gap_eV": {"r²SCAN+rVV10": 3.49}}, "the bound molecule": {"bonded_neighbours_Å": {"Mo57": "C67 2.17, C66 2.35, C72 2.59, C68 2.66, 10 Mo at 2.68 to 3.19", "Mo61": "O65 1.98, C66 2.54, 10 Mo at 2.69 to 3.23", "O65": "C66 1.36, Mo61 1.98", "C67": "C66 1.45, C68 1.45, C72 1.45, Mo57 2.17"}, "bader_charges_e": {"Mo57": 0.34, "Mo61": 0.42, "O65": -1.12, "C67": -0.15, "sum over the atoms from the gas": -1.69}, "work_function_eV": 4.12, "dipole_e_Å": 0.43}}, "vibrations": {"method": "r²SCAN+rVV10, harmonic, with imaginary wavenumbers written as negative", "moving_atoms": "C7H6O", "zero_point_energy_less_the_reactants_eV": -0.11, "wavenumbers_per_cm": [3164, 3160, 3072, 3049, 2938, 2831, 1436, 1388, 1370, 1350, 1330, 1297, 1252, 1183, 1117, 1102, 1095, 999, 985, 934, 892, 877, 869, 838, 754, 697, 670, 642, 588, 569, 561, 514, 510, 429, 350, 290, 260, 254, 235, 163, 118, 91]}, "positions_Å": "Mo53 -4.53 5.13 12.67; Mo54 -5.49 7.73 12.61; Mo57 -1.81 5.08 12.62; Mo58 -2.72 7.71 12.67; Mo61 0.94 5.11 12.79; O65 0.52 4.93 14.72; C66 -0.72 4.38 14.58; C67 -1.89 5.21 14.79; C68 -1.77 6.66 14.75; C69 -2.94 7.48 14.85; C70 -4.23 6.85 14.63; C71 -4.38 5.42 14.86; C72 -3.21 4.61 14.75; H73 -0.80 3.32 14.90; H74 -0.81 7.07 15.07; H75 -2.88 8.44 15.34; H76 -5.10 7.46 14.91; H77 -5.26 5.04 15.36; H78 -3.28 3.57 15.06"}, "reactions": [{"sort": "scission of one of its C–H bonds", "equation": "benzaldehyde → C₇H₅O* + H*, by C–H scission", "reacting_bonds": {"where_the_path's_search_began": "at a C bonded to one C, one H and one O, with the molecule's H brought to a Mo atom bonded to ten Mo, and its C to a Mo atom bonded to ten Mo", "bonds_to_break": ["C66–H73"], "pairs_that_the_search_drew_together": ["H73–Mo53", "C66–Mo54"]}, "outcome": "One saddle was found on the path. The product has a lower form, which a learned potential found and DFT relaxed, and the way to it wasn't calculated. The reaction energy is that form's.", "values": [{"quantity": "barrier, from the bound molecule to the highest saddle", "eV": {"r²SCAN+rVV10": 0.72, "optB88-vdW": 0.7, "rev-vdW-DF2": 0.66, "RPBE": 0.73}, "agreement": "The slab's 3 methods with dispersion span 0.06 eV, or 8% of r²SCAN+rVV10's value."}, {"quantity": "energy of the highest saddle, from the reactants apart", "eV": {"r²SCAN+rVV10": -3.97, "optB88-vdW": -3.24, "rev-vdW-DF2": -3.55, "RPBE": -1.4}, "agreement": "The slab's 3 methods with dispersion agree on the sign, and span 0.73 eV, or 18% of r²SCAN+rVV10's value. RPBE, without dispersion, has the same sign as r²SCAN+rVV10."}, {"quantity": "reaction energy with all the products on the surface, from the reactants apart", "eV": {"r²SCAN+rVV10": -4.93, "optB88-vdW": -4.14, "rev-vdW-DF2": -4.43, "RPBE": -2.26}, "agreement": "The slab's 3 methods with dispersion agree on the sign, and span 0.79 eV, or 16% of r²SCAN+rVV10's value. RPBE, without dispersion, has the same sign as r²SCAN+rVV10."}], "notes": ["In the potential, 1 of the 20 paths that were found reached the product with no saddle."], "states": [{"state": "the path's start", "is": "a minimum", "energy_eV": -4.64, "lengths_Å": {"C66–H73": 1.13, "H73–Mo53": 2.21, "C66–Mo54": 2.37}, "bonded_neighbours_Å": {"Mo53": "C66 2.42, 10 Mo at 2.62 to 3.16", "Mo54": "C67 2.15, C66 2.37, C68 2.46, C72 2.46, 10 Mo at 2.69 to 3.13", "C66": "H73 1.13, O65 1.36, C67 1.47, Mo54 2.37, Mo53 2.42, Mo49 2.58", "H73": "C66 1.13"}, "bader_charges_e": {"Mo53": 0.12, "Mo54": 0.37, "C66": 0.31, "H73": 0.01, "sum over the atoms from the gas": -1.77}, "work_function_eV": 4.17, "dipole_e_Å": 0.4, "other_bonds_since_the_reactants": "Mo49–O65, Mo49–C66, Mo53–C66, Mo54–C67, Mo54–C68, Mo54–C72, Mo55–C68, Mo55–C69 and 4 more formed"}, {"state": "the saddle", "is": "a saddle", "energy_eV": -3.97, "lengths_Å": {"C66–H73": 1.69, "H73–Mo53": 1.82, "C66–Mo54": 2.32}, "imaginary_wavenumber_per_cm": 1011, "bonded_neighbours_Å": {"Mo53": "H73 1.82, C66 2.18, 10 Mo at 2.61 to 3.19", "Mo54": "C67 2.17, C66 2.32, C68 2.45, C72 2.49, 10 Mo at 2.66 to 3.17", "C66": "O65 1.33, C67 1.47, Mo53 2.18, Mo54 2.32, Mo49 2.56", "H73": "Mo53 1.82"}, "bader_charges_e": {"Mo53": 0.3, "Mo54": 0.36, "C66": 0.31, "H73": -0.18, "sum over the atoms from the gas": -1.97}, "work_function_eV": 4.25, "dipole_e_Å": 0.35, "other_bonds_since_the_reactants": "Mo49–O65, Mo49–C66, Mo54–C67, Mo54–C68, Mo54–C72, Mo55–C69, Mo55–C70, Mo58–C72 and 2 more formed"}, {"state": "the path's end", "is": "a minimum", "energy_eV": -4.82, "lengths_Å": {"C66–H73": 3.1, "H73–Mo53": 1.93, "C66–Mo54": 2.34}, "bonded_neighbours_Å": {"Mo53": "H73 1.93, C66 2.15, 10 Mo at 2.65 to 3.18", "Mo54": "C67 2.15, C66 2.34, C68 2.45, C72 2.46, 10 Mo at 2.65 to 3.17", "C66": "O65 1.35, C67 1.47, Mo53 2.15, Mo54 2.34, Mo49 2.52", "H73": "Mo53 1.93, Mo57 2.02, Mo56 2.03"}, "bader_charges_e": {"Mo53": 0.49, "Mo54": 0.36, "C66": 0.18, "H73": -0.48, "sum over the atoms from the gas": -2.4}, "work_function_eV": 4.29, "dipole_e_Å": 0.32, "other_bonds_since_the_reactants": "Mo49–O65, Mo49–C66, Mo53–C66, Mo54–C67, Mo54–C68, Mo54–C72, Mo55–C69, Mo55–C70 and 5 more formed"}, {"state": "the settled product", "bonded_neighbours_Å": {"Mo53": "H73 2.03, C66 2.14, 10 Mo at 2.61 to 3.20", "Mo54": "C67 2.16, C66 2.33, C68 2.45, C72 2.47, 10 Mo at 2.64 to 3.17", "C66": "O65 1.35, C67 1.47, Mo53 2.14, Mo54 2.33, Mo49 2.56", "H73": "Mo56 1.92, Mo53 2.03, Mo52 2.05"}, "bader_charges_e": {"Mo53": 0.46, "Mo54": 0.37, "C66": 0.17, "H73": -0.48}, "work_function_eV": 4.31, "dipole_e_Å": 0.31}], "vibrations_at_its_top": {"method": "r²SCAN+rVV10, harmonic, with imaginary wavenumbers written as negative", "moving_atoms": "C7H6MoO", "zero_point_energy_less_the_reactants_eV": -0.27, "wavenumbers_per_cm": [3161, 3153, 3142, 3012, 2842, 1593, 1425, 1394, 1357, 1344, 1326, 1212, 1194, 1133, 1082, 1080, 1021, 981, 921, 901, 893, 882, 808, 712, 690, 663, 618, 566, 554, 524, 499, 478, 441, 389, 308, 298, 265, 234, 220, 194, 150, 145, 141, 115, -1014]}, "positions_Å": {"the saddle": "Mo49 3.62 5.12 12.76; Mo53 6.44 5.14 12.63; Mo54 5.42 7.73 12.57; Mo55 4.50 10.32 12.76; Mo58 8.24 7.67 12.56; Mo59 7.21 10.25 12.69; O65 4.30 5.54 14.64; C66 5.41 6.16 14.27; C67 5.61 7.55 14.72; C68 4.45 8.41 14.71; C69 4.58 9.85 14.93; C70 5.90 10.43 14.95; C71 7.07 9.61 14.85; C72 6.90 8.20 14.51; H73 6.93 5.40 14.36; H74 3.49 7.96 14.97; H75 3.78 10.37 15.44; H76 6.00 11.42 15.36; H77 7.98 9.92 15.35; H78 7.78 7.56 14.73", "the settled product": "Mo49 3.58 5.15 12.76; Mo52 4.50 2.60 12.59; Mo53 6.44 5.14 12.71; Mo54 5.42 7.73 12.56; Mo55 4.50 10.32 12.75; Mo56 7.27 2.56 12.59; Mo58 8.22 7.64 12.58; Mo59 7.21 10.25 12.69; O65 4.19 5.59 14.60; C66 5.38 6.15 14.28; C67 5.56 7.54 14.70; C68 4.42 8.43 14.68; C69 4.56 9.86 14.92; C70 5.89 10.42 14.95; C71 7.05 9.59 14.84; C72 6.86 8.18 14.52; H73 5.99 3.44 13.72; H74 3.45 7.99 14.94; H75 3.77 10.40 15.43; H76 6.00 11.42 15.36; H77 7.96 9.89 15.35; H78 7.72 7.52 14.73"}}], "rates": {"about": "Rates are by transition-state theory, from each named method's energies on r²SCAN+rVV10's structures, with a value for each temperature. The spread is the range of the methods' logarithms. rev-vdW-DF2 and optB88-vdW are close kin, so their agreement shows little. Gases are ideal, with their translation, rigid rotation, symmetry number and spin. Calculated vibrations are r²SCAN+rVV10's harmonic ones, of the whole molecule and of the surface's light atoms that it engages. A small imaginary one counts as real, and any under 50 cm⁻¹ is raised to that. Every site is taken to cover 0.2 nm², to match the calculated one, to ignore its neighbours and to trap each molecule that strikes it while it's empty. Desorption follows from that by detailed balance. “At once” marks a constant over kT/h, about 10¹³ s⁻¹, where this theory fails and no spread is given. A reaction's rate is how fast an unreacted site is converted for good, if that were its only reaction. A product can fall back until its by-product leaves, or until a further step uses it up, which is assumed to take a second. Only the time that a site spends unreacted is counted, so a rate can exceed that step's. An H atom that splits off an arriving molecule on a metal is assumed not to return. The rate includes the wait for a molecule, so it can't exceed the collisions, and methods that all reach that limit may still differ on the barrier. Tunnelling, other conformers and a weakly bound molecule's free gliding are left out, so the spread isn't the whole error. These are single steps on an ideal face, and not rates of growth.", "celsius": [150, 250, 350, 450], "gas_pressure_Pa": 10, "log10_collisions_with_a_site_per_second": [4.4, 4.3, 4.3, 4.3], "the_whole_molecule": {"vibrations": "calculated", "entropy_of_adsorption_J_per_mol_K_at_250_C_and_1_bar": -222, "desorption": {"log10_prefactor_per_second_at_250_C": 19.7, "arrhenius_activation_energy_eV_at_250_C": {"r²SCAN+rVV10": 4.74, "rev-vdW-DF2": 4.26, "optB88-vdW": 3.99}, "log10_rate_constant_per_second": {"r²SCAN+rVV10": [-36.7, -25.9, -18.6, -13.3], "rev-vdW-DF2": [-31.1, -21.3, -14.8, -10.0], "optB88-vdW": [-27.8, -18.7, -12.6, -8.2], "spread": [8.9, 7.2, 6.0, 5.1]}}, "log10_share_of_sites_taken_if_it_did_not_react": {"r²SCAN+rVV10": [0.0, 0.0, 0.0, 0.0], "rev-vdW-DF2": [0.0, 0.0, 0.0, 0.0], "optB88-vdW": [0.0, 0.0, 0.0, 0.0], "spread": [0.0, 0.0, 0.0, 0.0]}}, "reactions": [{"equation": "benzaldehyde → C₇H₅O* + H*, by C–H scission", "note": "By r²SCAN+rVV10 at 150 °C its H could return within a second, so its rate holds only if that H is carried off.", "vibrations": "calculated", "over_its_transition_state_from_the_bound_molecule": {"log10_prefactor_per_second_at_250_C": 13.0, "arrhenius_activation_energy_eV_at_250_C": {"r²SCAN+rVV10": 0.6, "rev-vdW-DF2": 0.54, "optB88-vdW": 0.58}, "log10_rate_constant_per_second": {"r²SCAN+rVV10": [6.0, 7.3, 8.2, 8.9], "rev-vdW-DF2": [6.7, 7.9, 8.7, 9.3], "optB88-vdW": [6.2, 7.5, 8.4, 9.1], "spread": [0.7, 0.6, 0.5, 0.4]}}, "log10_reverse_rate_constant_per_second": {"r²SCAN+rVV10": [2.0, 4.2, 5.7, 6.7], "rev-vdW-DF2": [3.1, 5.0, 6.4, 7.4], "optB88-vdW": [2.8, 4.9, 6.2, 7.2], "spread": [1.1, 0.8, 0.7, 0.7]}, "log10_chance_that_a_colliding_molecule_reacts_before_it_leaves": {"r²SCAN+rVV10": [0.0, 0.0, 0.0, 0.0], "rev-vdW-DF2": [0.0, 0.0, 0.0, 0.0], "optB88-vdW": [0.0, 0.0, 0.0, 0.0], "spread": [0.0, 0.0, 0.0, 0.0]}, "log10_rate_per_site_per_second": {"r²SCAN+rVV10": [4.4, 4.3, 4.3, 4.3], "rev-vdW-DF2": [4.4, 4.3, 4.3, 4.3], "optB88-vdW": [4.4, 4.3, 4.3, 4.3], "spread": [0.0, 0.0, 0.0, 0.0]}}]}, "run_times": ["placing of the adsorbate's starts, by geometry alone: 3 s on 4 vCPUs (Intel Xeon).", "relaxations with a learned potential, and not DFT, 2 runs (78 atoms): 3 to 26 s each on one shared H100.", "anneals by molecular dynamics, and relaxations with a learned potential, and not DFT, 2 runs (78 atoms): 37 to 43 s each on one shared H100.", "search for poses with the learned potential PET-MAD-S 1.6.0 and D3 (78 atoms): 1,012 s on 16 vCPUs (AMD EPYC).", "r²SCAN+rVV10 relaxation, with the learned potential PET-MAD choosing the steps, 8 runs (64 to 78 atoms): 94 to 385 s each on 16 vCPUs (AMD EPYC).", "r²SCAN+rVV10 single point, with a search for lower electronic states, 6 runs (64 to 78 atoms): 579 to 1,166 s each on 16 vCPUs (AMD EPYC).", "r²SCAN+rVV10 relaxation of a molecule in the DFT code, with the learned potential PET-MAD choosing the steps (14 atoms): 24 s on 8 vCPUs (AMD EPYC).", "r²SCAN+rVV10 single point of a molecule in the DFT code, with a search for lower electronic states (14 atoms): 40 s on 8 vCPUs (AMD EPYC).", "search for the step's paths with the learned potential PET-MAD and D3(BJ) (78 atoms): 1,207 s on 16 vCPUs (AMD EPYC).", "r²SCAN+rVV10 search for saddles and their ends in the DFT code, with the learned potential PET-MAD choosing the steps (78 atoms): 6,621 s on 16 vCPUs (AMD EPYC).", "rev-vdW-DF2 single point, with a search for lower electronic states, 3 runs (64 to 78 atoms): 327 to 494 s each on 16 vCPUs (AMD EPYC).", "optB88-vdW single point, with a search for lower electronic states, 3 runs (64 to 78 atoms): 302 to 595 s each on 16 vCPUs (AMD EPYC).", "RPBE single point, with a search for lower electronic states, 3 runs (64 to 78 atoms): 357 to 599 s each on 16 vCPUs (AMD EPYC).", "rev-vdW-DF2 single point of a molecule in the DFT code, with a search for lower electronic states (14 atoms): 34 s on 8 vCPUs (AMD EPYC).", "optB88-vdW single point of a molecule in the DFT code, with a search for lower electronic states (14 atoms): 40 s on 8 vCPUs (Intel Xeon).", "RPBE single point of a molecule in the DFT code, with a search for lower electronic states (14 atoms): 19 s on 8 vCPUs (AMD EPYC).", "rev-vdW-DF2 single points on 3 structures in the DFT code, with a search for lower electronic states (78 atoms): 1,964 s on 16 vCPUs (AMD EPYC).", "optB88-vdW single points on 3 structures in the DFT code, with a search for lower electronic states (78 atoms): 1,665 s on 16 vCPUs (AMD EPYC).", "RPBE single points on 3 structures in the DFT code, with a search for lower electronic states (78 atoms): 1,683 s on 16 vCPUs (AMD EPYC).", "r²SCAN+rVV10 force constants by finite differences in the DFT code, 5 runs (64 to 78 atoms): 474 to 5,759 s each on 16 vCPUs (AMD EPYC).", "r²SCAN+rVV10 force constants by finite differences in the DFT code (14 atoms): 543 s on 8 vCPUs (AMD EPYC)."]}